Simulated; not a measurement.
{"formula": "CaAl2SiO6", "space_group": "C2", "property": "relaxed structure and formation energy", "method": {"name": "r²SCAN", "program": "dft", "known_error": "On oxides and halides in our tests, it missed measured formation enthalpies by 0.07 eV per atom and volumes by 1% on average. Its competing phases and elements may have used any of our builds. Put on one zero, their energies agreed within 0.13 meV per atom in nine of ten, but about one magnetic run in fifty ended in another state."}, "notes": ["A learned potential took the relaxation's first steps, and DFT finished it. No distortion of lower symmetry was looked for, except any that an order of spins or orbitals brings, so the crystal may be unstable against one.", "The hull is built from a list of measured and predicted phases of these elements, in the same method. Most of those were relaxed by a learned potential and then loosely by DFT, which in a few left the potential's cell as it was.", "A label such as Ca1 counts that element's sites, in the structure's order.", "The formation energy is relative to fcc Ca, fcc Al, diamond Si and O₂ molecules.", "The gap in r²SCAN is typically 20 to 30% too narrow, by our tests."], "structure": {"cell": {"a": 9.604, "b": 8.633, "c": 5.281, "beta": 105.93}, "sites": [["Ca", "2a", 0, 0, 0], ["Ca", "2b", 0, 0.3775, 0.5], ["Al", "2a", 0, 0.5996, 0], ["Al", "2b", 0, 0.7789, 0.5], ["Al", "4c", 0.2146, 0.2878, 0.0368], ["Si", "4c", 0.2091, 0.0931, 0.5323], ["O", "4c", 0.0959, 0.7712, 0.8627], ["O", "4c", 0.1134, 0.6071, 0.3825], ["O", "4c", 0.1283, 0.4597, 0.928], ["O", "4c", 0.1389, 0.9244, 0.4458], ["O", "4c", 0.1431, 0.2031, 0.2756], ["O", "4c", 0.1459, 0.1636, 0.7628]], "relaxed_in": "r²SCAN", "before_relaxation": {"source": "a calculated one from the Open Quantum Materials Database", "space_group": "C2", "cell": {"a": 9.601, "b": 8.615, "c": 5.267, "beta": 105.81}, "sites": [["Ca", "2a", 0, 0, 0], ["Ca", "2b", 0, 0.3753, 0.5], ["Al", "2a", 0, 0.5984, 0], ["Al", "2b", 0, 0.7766, 0.5], ["Al", "4c", 0.2151, 0.2873, 0.0377], ["Si", "4c", 0.2093, 0.091, 0.5331], ["O", "4c", 0.0953, 0.7709, 0.8637], ["O", "4c", 0.1127, 0.6046, 0.383], ["O", "4c", 0.1295, 0.46, 0.9263], ["O", "4c", 0.1398, 0.9209, 0.4438], ["O", "4c", 0.1417, 0.2031, 0.2767], ["O", "4c", 0.1448, 0.1609, 0.7652]]}}, "values": {"formation_energy_eV_per_atom": -3.291, "energy_above_hull_meV_per_atom": 21, "cohesive_energy_eV_per_atom": 6.39, "band_gap_eV": 5.5, "gap_is_direct": false, "least_direct_gap_eV": 5.54, "density_g_per_cm3": 3.44, "volume_Å3_per_atom": 10.53, "magnetic_order": "none", "dimensions_of_bonding": 3, "is_polar": true, "nearest_neighbours_Å": {"Si–O": 1.62, "Al–O": 1.72, "Ca–O": 2.37}, "neighbours": {"Ca1 and Ca2": "8 O at 2.37 to 2.55 Å", "Al1 and Al2": "6 O at 1.84 to 2.04 Å [AlO₆ octahedron, angles 78 to 100°]", "Al3": "4 O at 1.72 to 1.78 Å [AlO₄ tetrahedron, angles 102 to 122°]", "Si": "4 O (2 at 1.62, 1 at 1.63 and 1 at 1.64 Å) [SiO₄ tetrahedron, angles 105 to 118°]", "O1": "3 Al (1 at 1.76, 1 at 1.89 and 1 at 1.98 Å) and 1 Ca at 2.38 Å", "O2": "1 Si at 1.64 Å, 2 Al at 2.02 and 2.04 Å and 1 Ca at 2.42 Å", "O3": "2 Al at 1.72 and 1.84 Å (142° apart) and 1 Ca at 2.37 Å", "O4": "1 Si at 1.62 Å, 1 Al at 1.91 Å (Si–O–Al 144°) and 1 Ca at 2.45 Å", "O5 and O6": "1 Si at 1.62 to 1.63 Å, 1 Al at 1.75 to 1.78 Å (Si–O–Al 134 to 135°) and 2 Ca at 2.45 to 2.55 Å"}, "shortest_distances_of_other_pairs_Å": {"Al–Al": 3.06, "Ca–Si": 3.08, "Ca–Al": 3.11, "Al–Si": 3.12, "Si–Si": 3.94}, "lowest_mixture_of_other_formulas": [{"formula": "Ca3Al2Si3O12", "space_group": "Ia-3d", "share_of_atoms": 0.667, "formation_energy_eV_per_atom": -3.313, "structure_is_from": "the Materials Project"}, {"formula": "Al2O3", "space_group": "R-3c", "share_of_atoms": 0.333, "formation_energy_eV_per_atom": -3.308, "structure_is_from": "the Materials Project"}], "energy_above_that_mixture_meV_per_atom": 21}, "measured": ["Measured on CaAl2SiO6 (Ca-Tschermaks, C-centered clinopyroxene, C2/c): density 3.438 g/cm³ (from unit cell).", "Measured on CaAl2SiO6 (Ca-Al-pyroxene, C2/c): density 3.438 g/cm³ (298 K).", "Measured on CaAl2SiO6 (CaTs pyroxene, monoclinic, C2/c): density 3.43 g/cm³.", "Measured on CaAl(AlSi)O6 (Ca-Al pyroxene, C2/c): formation enthalpy -3279 kJ/mol (298 K).", "Measured on CaAl2SiO6 (calcium-aluminium pyroxene, C2/c): formation enthalpy -786.8 kcal/mol (298 K).", "Measured on CaAl2SiO6 (Ca-Tschermak clinopyroxene, C2/c): formation enthalpy -3306 kJ/mol (298 K)."], "notes_on_the_results": {"notes": ["Through its 8 O, each Ca shares edges with 2 Ca, 5 Al and 2 Si, and corners with 2 Al and 2 Si. Through its 6 O, Al1 shares edges with 3 Ca and 2 Al, and corners with 4 Al (Al–O–Al 120 to 142°) and 2 Si. Through its 6 O, Al2 shares edges with 3 Ca and 2 Al, and corners with 2 Al (Al–O–Al 119°) and 4 Si. Through its 4 O, Al3 shares edges with 2 Ca, and corners with 2 Ca, 3 Al (Al–O–Al 119 to 142°) and 2 Si. Through its 4 O, Si shares edges with 2 Ca, and corners with 2 Ca and 5 Al.", "Another structure of this formula, one from the Materials Project in space group P1, is level with the crystal, and has nearly the same volume.", "The relaxed crystal is itself among the listed phases, one from the Materials Project, and the Materials Project or the COD lists a sample in its space group.", "No moments survive from a start with parallel spins.", "The band gap is indirect, from a point near k = (0.24, 0.03, 0.21) to Γ. The least direct gap lies at Γ. Here k is in the reciprocal axes of the conventional cell."]}, "run_times": {"relaxation_and_ground_state": ["The learned potential PET-MAD, first guess at the structure, which DFT may not use (20 atoms): 27 s on 4 vCPUs (AMD EPYC).", "r²SCAN single point (20 atoms, 45 k-points, spin-polarised): 19 s on 4 vCPUs (AMD EPYC).", "r²SCAN single point (20 atoms, 180 k-points): 10 s on 16 vCPUs (AMD EPYC).", "r²SCAN relaxation (20 atoms, 45 k-points, 5 steps): 9 s on 16 vCPUs (AMD EPYC).", "r²SCAN single point with band energies (20 atoms, 48 k-points, bands at 90 k-points): 12 s on 16 vCPUs (AMD EPYC).", "r²SCAN single point with band energies, 2 runs (20 atoms, 48 k-points): 17 s (bands at 15 k-points) and 19 s (bands at 34 k-points) on 4 vCPUs (AMD EPYC).", "Together these used 14 vCPU-minutes."]}}